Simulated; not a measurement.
{"formula": "MgHfRh2", "space_group": "P4/mmm", "property": "orbital make-up of the electronic states", "method": {"name": "r²SCAN, with Löwdin's projections of the states", "program": "our DFT code", "known_error": "In our tests on 61 crystals, our DFT code and VASP agreed within 0.05 eV on a centre and 1 point on a share nine times in ten, but another choice of orbitals often changes a share by 10 to 60% of itself, and typically moves a centre by 0.1 eV, or by 0.3 for an early metal's d and 0.7 for a metal's p."}, "notes": ["Our DFT code projects the states on free atoms' orbitals, made orthogonal by Löwdin's method, and our own script averages over energy, so counts and shares are approximate.", "A shell's centre is the mean energy of the middle 80% of its filled states, over all its element's atoms, and its marks are the means around their 10% and 90% points. Its count includes its share of the bonds, so a formally empty shell has one too.", "Energies are from the Fermi level, and states are counted down to −12 eV, or −17 for Hf 5d. A shell may have gaps between its marks, so its centre is a mean and needn't be a level. Weight in a distant band can pull a mark far out, and the centre too.", "Densities of states are of both spins, and are converged to about 5%, except beside narrow peaks and in dips. Those at the Fermi level are averaged over about 0.1 eV, so beside a steep edge they take in its tail.", "The rest of the states lies in shells that aren't named, such as most elements' outer s, or in no orbital, as between the atoms. Most metals' empty p shells aren't projected on, so their neighbours' counts and shares take in part of that weight.", "These states are calculated without spin–orbit coupling, which would split Hf 5d."], "values": {"filled_shells": {"Hf 5d": {"electrons_per_atom": 2.9, "centre_eV": -3.34, "lower_mark_eV": -4.9, "upper_mark_eV": -1.1}, "Rh 4d": {"electrons_per_atom": 8.5, "centre_eV": -2.96, "lower_mark_eV": -4.5, "upper_mark_eV": -1.6}}, "states_at_the_fermi_level_per_eV_per_atom": 0.26, "mean_states_per_eV_per_atom_in_ranges_from_the_fermi_level": {"−1.5 to 0 eV": 0.35, "−0.3 to 0 eV": 0.2, "0 to 0.3 eV": 0.28, "0 to 1.5 eV": 0.56}, "shares_at_the_fermi_level_percent": {"Rh 4d": 49, "Hf 5d": 22, "the rest": 29}, "states_at_the_fermi_level_per_eV_per_atom_of_its_element": {"Hf 5d": 0.23, "Rh 4d": 0.25}}, "structure": {"cell": {"a": 3.209, "c": 6.232}, "sites": [["Mg", "1a", 0, 0, 0], ["Hf", "1b", 0, 0, 0.5], ["Rh", "2h", 0.5, 0.5, 0.2527]], "relaxed_in": "r²SCAN", "starting_structure": "a calculated one from the Open Quantum Materials Database"}, "ground_state": {"method": "r²SCAN", "program": "our DFT code", "energy_above_hull_meV_per_atom": 15, "magnetic_order": "none"}, "notes_on_the_results": {"notes": ["Within 1.5 eV of the Fermi level the density of states, per eV and atom and averaged over about 0.1 eV, is highest (0.96) at the upper end of that range. Within 1.5 eV of the Fermi level it is lowest (0.16) at −0.10 eV.", "The remaining notes are on the crystal's structure and ground state.", "The crystal lies 15 meV per atom above another structure of this formula, one from the Materials Project in space group Fm-3m."]}, "run_times": {"this_property": ["Our DFT code, r²SCAN single point with density of states (4 atoms, 726 k-points, 4,400-point k-mesh for the density of states): 20 s on 4 vCPUs (AMD EPYC)."]}}